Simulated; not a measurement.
{"formula": "NbSe3", "space_group": "P2_1/m", "property": "relaxed structure and ground state", "method": {"name": "r²SCAN+D3", "program": "dft", "in_general": "The crystal is relaxed with density functional theory in a plane-wave PAW code, using r²SCAN+D3, with spin. That is r²SCAN, a meta-GGA functional, with the D3(BJ) correction for dispersion forces. DFT starts from a learned potential's guess (PET-MAD or PET-OMat) where that lies near the starting structure, and from the starting structure too where the guess goes far. A few collinear magnetic orders are tried wherever a moment survives, and the relaxation keeps the starting symmetry unless such an order lowers it. All this is at 0 K, for perfectly ordered crystals, without zero-point energy, spin–orbit coupling or a Hubbard U. D3 adds an attraction between pairs of atoms, whose strength goes by their elements and their numbers of neighbours. It is used with Becke–Johnson damping and without its three-body term. D4 has one, but its pair terms differ too, since they depend on charges and have other fitted numbers. In the binding between layers, chains or molecules, that difference outweighed the triples in about half of 38 crystals that we compared. For some elements the pairs' strength can change abruptly with the number of neighbours, which put steps of up to 75 meV per atom in the energies of their measured crystals as we scaled the cells. Such steps turned up with Cr, Mn, Fe, Co, Ni, Ge, Mo, Tc, Ru, Pd, In, Sn, W, Re, Tl and Pb, though seldom with some of them."}, "structure": {"cell": {"a": 10.059, "b": 3.489, "c": 15.539, "beta": 108.12}, "sites": [["Nb", "2e", 0.0354, 0.25, 0.3824], ["Nb", "2e", 0.3335, 0.25, 0.0389], ["Nb", "2e", 0.3888, 0.25, 0.7064], ["Se", "2e", 0.1236, 0.25, 0.5671], ["Se", "2e", 0.4055, 0.25, 0.2244], ["Se", "2e", 0.462, 0.25, 0.9059], ["Se", "2e", 0.5803, 0.25, 0.4127], ["Se", "2e", 0.7546, 0.25, 0.5862], ["Se", "2e", 0.7784, 0.25, 0.2517], ["Se", "2e", 0.8286, 0.25, 0.0756], ["Se", "2e", 0.84, 0.25, 0.9253], ["Se", "2e", 0.9338, 0.25, 0.7371]], "relaxed_in": "r²SCAN+D3", "starting_structure": "a measured one from the Crystallography Open Database", "before_relaxation": {"space_group": "P2_1/m", "cell": {"a": 10.009, "b": 3.48, "c": 15.497, "beta": 108.04}, "sites": [["Nb", "2e", 0.0347, 0.25, 0.3815], ["Nb", "2e", 0.3329, 0.25, 0.0387], ["Nb", "2e", 0.3897, 0.25, 0.7059], ["Se", "2e", 0.1244, 0.25, 0.5665], ["Se", "2e", 0.4029, 0.25, 0.2241], ["Se", "2e", 0.4613, 0.25, 0.9054], ["Se", "2e", 0.5775, 0.25, 0.4131], ["Se", "2e", 0.7533, 0.25, 0.5877], ["Se", "2e", 0.7785, 0.25, 0.2512], ["Se", "2e", 0.8312, 0.25, 0.0755], ["Se", "2e", 0.842, 0.25, 0.9246], ["Se", "2e", 0.9355, 0.25, 0.739]]}}, "values": {"volume_Å3_per_atom": 21.6, "density_g_per_cm3": 6.34, "formation_energy_eV_per_atom": -0.795, "band_gap_eV": 0.0, "magnetic_order": "none"}, "measured": ["Measured at 145 K: a = 10.009 Å, b = 3.480 Å, c = 15.497 Å and β = 108.04° (Hodeau et al., Journal of Physics C Solid State Physics, 1978; COD 1009037). The relaxed volume is 1.0% larger. In the measured cell, the relaxed fractional coordinates put every atom within 0.04 Å of its measured place."], "notes_on_the_results": {"notes": ["Relaxed NbSe₃: space group P2_1/m, 24 atoms in the primitive cell, 21.60 Å³ per atom, 6.34 g/cm³", "Neighbours: Nb1 and Nb2 have 8 Se at 2.63 to 2.76 Å. Nb3 has 8 Se at 2.63 to 2.96 Å. Se1 and Se3 have 4 Nb at 2.63 to 2.96 Å. Se2 and Se6 have 3 Nb at 2.64 to 2.75 Å and 1 Se at 2.91 to 2.93 Å. Se4 and Se5 have 2 Nb at 2.63 to 2.67 Å and 2 Se at 2.47 to 2.91 Å. Se7 has 2 Se at 2.37 and 2.93 Å and 2 Nb at 2.66 Å. Se8 and Se9 have 1 Se at 2.37 to 2.47 Å and 2 Nb at 2.64 to 2.65 Å. The shortest Nb–Nb distance is 3.49 Å.", "The strongest bonds, judged by their lengths, form layers, and the shortest contact between those is Se–Se at 3.34 Å.", "DFT ends in this structure both from the starting structure and from a learned potential's guess.", "Formation energy: −0.795 eV per atom, from bcc Nb (space group Im-3m) and trigonal Se (space group P3_121).", "Magnetism: no moments. No lower state came from starting with parallel spins.", "Band gap (r²SCAN+D3): none, so it is a metal. The density of states at the Fermi level, averaged over about 0.1 eV, is 0.16 per eV per atom."]}, "run_times": {"this_calculation": ["The learned potential PET-MAD, first guess at the structure, which DFT may not use (24 atoms): 16 s on 4 vCPUs (AMD EPYC).", "r²SCAN+D3 single point, 5 runs (24 atoms): from 14 s (24 k-points, spin-polarised) to 36 s (60 k-points, spin-polarised, light settings) on 16 vCPUs, summing to 1.8 min.", "r²SCAN+D3 relaxation, 4 runs (24 atoms): from 14 s (30 k-points, 6 steps) to 2.1 min (72 k-points, 9 steps) on 16 vCPUs (AMD EPYC), summing to 4.7 min.", "r²SCAN+D3 single point with band energies (24 atoms, 84 k-points, bands at 168 k-points): 42 s on 16 vCPUs (AMD EPYC).", "s-dftd3, D3 dispersion energies at several volumes (24 atoms): 1 s on 4 vCPUs (AMD EPYC).", "Together these used 1.9 vCPU-hours."]}}